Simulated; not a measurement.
{"formula": "CaNb3O8", "space_group": "Cm", "property": "a calculation that gave no result", "of": {"calculation": "spin-polarised G₀W₀", "settings": {"start": "r²SCAN+U"}}, "method": {"name": "spin-polarised G₀W₀, for the crystal as relaxed in r²SCAN", "program": "VASP 6.6.1"}, "notes": ["The remaining notes are on the crystal's structure and ground state.", "Without a U, r²SCAN can turn an insulating oxide or halide with moments into a metal.", "r²SCAN can give a metal moments that are too large, or that the real one lacks, and can choose the wrong order."], "caution": "The crystal's structure or ground state is in some doubt; see the notes after the results.", "structure": {"cell": {"a": 13.183, "b": 3.917, "c": 6.931, "beta": 105.27}, "sites": [["Ca", "2a", 0, 0, 0], ["Nb", "2a", 0.0973, 0, 0.5838], ["Nb", "2a", 0.2967, 0, 0.0075], ["Nb", "2a", 0.3896, 0, 0.5821], ["O", "2a", 0.0719, 0, 0.3218], ["O", "2a", 0.1514, 0, 0.914], ["O", "2a", 0.2503, 0, 0.6389], ["O", "2a", 0.3388, 0, 0.2988], ["O", "2a", 0.4255, 0, 0.9027], ["O", "2a", 0.5555, 0, 0.6101], ["O", "2a", 0.8161, 0, 0.0097], ["O", "2a", 0.937, 0, 0.62]], "relaxed_in": "r²SCAN", "starting_structure": "a calculated one from the Alexandria database"}, "ground_state": {"method": "r²SCAN", "program": "our DFT code", "energy_above_hull_meV_per_atom": 97, "magnetic_order": "ferromagnetic", "kind_of_order_is_decided_in_this_method": false}, "notes_on_the_results": {"notes": ["The crystal has no open d or f shell for a U.", "The remaining notes are on the crystal's structure and ground state.", "The magnetic order is undecided, since the lowest states are too close to rank with confidence.", "The gap depends on the order: in r²SCAN and on the same k-points, another state, with opposed spins and no net moment, has a gap of 0.26 eV."]}}